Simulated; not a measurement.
{"material": "amorphous Ti₈₃Pb₁₇ oxide", "nominal_atomic_percent": {"O": 64.66, "Pb": 6.01, "Ti": 29.33}, "how_its_cells_were_made": "The learned potential PET-MAD-S 1.6 cooled 6 melts of about 99 atoms (starting temperature 2900 to 3500 K) at 65 to 77 K/ps, with its pressure corrected to DFT's, to 45% of their starting temperature, and then to 300 K in a few ps. VASP, in r²SCAN+rVV10 without spin, then relaxed each glass's atoms and volume at 0 K. Springs kept the hot anions from pairing. So fast a quench leaves more disorder than a real glass has, and the composition may really crystallise or unmix.", "cell": "Number 1 of 6. One cell's values scatter about the glass's.", "atoms_in_the_cell": {"O": 64, "Pb": 6, "Ti": 29}, "structure": {"method": "A learned potential's quench, last relaxed in r²SCAN+rVV10 by our DFT code.", "cubic_cell_side_angstrom": 10.793, "positions_angstrom": {"O": [[3.2, 7.01, 3.96], [7.21, 8.93, 4.3], [6.13, 5.6, 7.74], [7.24, 3.53, 6.13], [1.74, 7.5, 6.09], [0.03, 1.39, 5.36], [3.44, 2.15, 9.11], [2.38, 10.19, 8.66], [7.5, 2.86, 3.02], [0.53, 5.67, 10.6], [8.85, 10.63, 2.44], [8.96, 10.7, 9.78], [8.09, 1.41, 5.06], [3.9, 5.27, 1.86], [1.28, 5.14, 2.63], [1.25, 7.62, 8.97], [7.31, 9.01, 0.76], [9.98, 8.22, 1.44], [4.52, 3.38, 6.63], [0.19, 0.92, 7.83], [8.8, 5.44, 0.61], [10.51, 0.97, 0.76], [4.89, 2.03, 4.27], [8.19, 6.81, 2.63], [9.31, 7.85, 9.91], [3.46, 0.87, 6.71], [1.12, 1.75, 9.8], [9.64, 4.06, 3.12], [2.17, 3.59, 0.52], [2.77, 0.91, 4.13], [5.27, 3.66, 10.37], [7.65, 5.07, 4.26], [8.78, 5.57, 8.61], [8.6, 7.07, 5.81], [1.81, 7.33, 1.18], [6.55, 6.48, 10.47], [10.34, 8.98, 7.59], [5.56, 7.53, 2.62], [0.17, 4.16, 8.3], [3.56, 5.86, 10.35], [5.16, 0.43, 10.39], [3.83, 5.73, 6.51], [3.94, 9.82, 2.51], [1.29, 10.02, 5.94], [2.22, 3.53, 4.7], [7.26, 8.32, 8.27], [4.54, 9.09, 5.2], [0.87, 9.5, 0.09], [5.71, 6.67, 5.13], [9.1, 2.36, 7.98], [1.84, 2.69, 7.0], [4.95, 2.23, 1.77], [10.16, 3.86, 5.55], [6.3, 4.81, 1.91], [8.43, 10.61, 7.18], [9.56, 3.03, 10.43], [3.58, 8.26, 7.55], [6.07, 0.06, 3.17], [0.88, 10.0, 2.87], [4.99, 4.5, 4.25], [2.95, 0.98, 1.05], [9.67, 9.94, 4.78], [0.92, 2.24, 2.7], [6.25, 1.42, 7.85]], "Pb": [[0.96, 7.4, 3.39], [3.29, 9.37, 0.22], [5.09, 10.19, 7.46], [10.38, 6.2, 6.85], [7.28, 0.51, 0.74], [2.87, 4.5, 8.37]], "Ti": [[4.63, 6.13, 3.33], [4.36, 1.97, 10.65], [9.87, 4.72, 9.89], [5.36, 9.1, 3.6], [7.22, 6.54, 8.75], [5.51, 4.83, 6.16], [3.42, 2.36, 5.55], [8.43, 3.4, 4.65], [7.64, 1.8, 6.98], [2.21, 1.14, 8.16], [1.11, 0.23, 4.44], [7.49, 7.0, 4.51], [0.74, 3.74, 3.67], [10.1, 1.45, 9.61], [8.25, 7.58, 0.84], [10.78, 2.81, 7.0], [5.18, 5.27, 0.31], [1.76, 8.7, 7.59], [10.13, 10.52, 6.44], [3.61, 7.41, 5.89], [10.5, 10.07, 1.52], [1.41, 1.99, 0.9], [8.79, 9.26, 8.63], [8.21, 4.93, 2.28], [0.41, 7.72, 10.62], [8.08, 10.57, 4.04], [2.2, 5.45, 0.9], [4.21, 0.81, 2.88], [5.75, 3.28, 3.06]]}}, "density": {"method": "The volume that VASP's r²SCAN+rVV10 gave after the learned potential's quench.", "known_error": "It was 4% from the measured density (root mean square) in 45 oxide glasses and dense films.", "g_per_cm3": 4.83}, "thermal_conductivity": {"method": "Calculated by the harmonic theory of Allen and Feldman, in r²SCAN+rVV10 without spin, by our plane-wave PAW DFT code. That relaxed the cell's atoms again at its volume, to 0.003 eV/Å, and found its force constants by perturbation theory, at 500 eV and Γ. They were interpolated to 4×4×4 wavevectors, with the long-ranged forces of the Born charges. A mode's diffusivity sums its couplings to the others by the heat flux, and we gave that sum's delta function a Gaussian's standard deviation of 1.1 meV, which is four spacings of the lower half of the modes. The modes have Bose–Einstein statistics, and the structure is frozen at every temperature. Anharmonicity, the long free paths of sound waves, any electrons' heat and a film's interfaces are left out.", "known_error": "It usually reads low, and it failed its check on films. For about 55 bulk oxide glasses at room temperature, it gave a median 0.8 of the measured value, and 0.65 to 1.1 for eight in ten. About a quarter of those were measured as diffusivities, which we multiplied by our own heat capacities. For 19 oxide and nitride films the median was 0.8 too, but that range was 0.5 to 1.6, and it predicted the changes between one laboratory's films no better than assuming none. In–Zn and In–Ga–Zn oxides read 0.45 to 0.75, and no oxide of Hf or Zr could be checked. Other temperatures are nearly unchecked, and the cold values can be much lower still, as Si₃N₄'s was at 100 K.", "at_300_k_w_per_m_k": 0.939, "along_x_y_and_z_at_300_k_w_per_m_k": [0.893, 0.968, 0.955], "by_temperature_w_per_m_k": {"100 K": 0.426, "150 K": 0.623, "200 K": 0.765, "250 K": 0.867, "300 K": 0.939, "400 K": 1.03, "500 K": 1.08, "600 K": 1.11}}, "dielectric_response": {"method": "Perturbation theory in r²SCAN+rVV10 by our DFT code, on a shifted 2×2×2 mesh, with the ions' part from the harmonic modes at Γ. One soft mode can dominate that part in a cell.", "known_error": "These weren't themselves checked against measurements. In 356 oxide cells both constants were a median 2% above those of a method in VASP, whose static constant erred by about 25% against measured oxides. That one was 1.6 to 1.8 times too high for five of nine films with much La or Zr, and only 0.4 to 0.6 of the four highest measured constants, those of Nb₂O₅, SrTa₂O₆, LaLuO₃ and a bismuth borate.", "electronic_dielectric_constant": 5.32, "static_dielectric_constant": 31.7, "mean_born_charges_e": {"O": -2.64, "Pb": 3.47, "Ti": 5.11}}, "run_times": ["r²SCAN+rVV10 relaxation, perturbation theory with a field and Allen–Feldman sums in our DFT code (99 atoms): 591 s on 16 vCPUs (AMD EPYC)."]}